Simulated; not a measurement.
{"formula": "C10H10O4S2", "space_group": "P-1", "property": "effective masses", "method": {"name": "r²SCAN+rVV10 without spin–orbit coupling or phonons, as the bare bands' conductivity masses, averaged over each edge's carriers at 300 K", "program": "The DFT code and BoltzTraP2 26.3.1", "known_error": "We have no test on crystals of molecules, whose masses depend strongly on the functional, and whose real carriers often hop as small polarons."}, "notes": ["A carrier's mass is the harmonic mean over directions.", "The distance to the next band is the least at one k-point, among the states within 0.1 eV of the edge.", "Coordinates of k are in the reciprocal axes of the conventional cell.", "The remaining notes are on the crystal's structure and ground state.", "In a crystal of molecules, the gap in r²SCAN+rVV10 was typically 35 to 45% narrower than by G₀W₀ in our tests."], "structure": {"cell": {"a": 5.42, "b": 6.738, "c": 7.354, "alpha": 82.79, "beta": 72.17, "gamma": 78.18}, "sites": [["C", "2i", 0.0589, 0.3037, 0.0829], ["C", "2i", 0.0824, 0.2346, 0.6051], ["C", "2i", 0.1452, 0.0221, 0.6889], ["C", "2i", 0.2009, 0.5928, 0.8751], ["C", "2i", 0.2583, 0.3986, 0.957], ["H", "2i", 0.2311, 0.4595, 0.4664], ["H", "2i", 0.2552, 0.924, 0.572], ["H", "2i", 0.2703, 0.0199, 0.7814], ["H", "2i", 0.3604, 0.6611, 0.778], ["H", "2i", 0.4609, 0.32, 0.9204], ["O", "2i", 0.1454, 0.6798, 0.3816], ["O", "2i", 0.29, 0.3167, 0.5182], ["S", "2i", 0.1616, 0.0583, 0.1773]], "relaxed_in": "r²SCAN+rVV10", "starting_structure": "a measured one from the Crystallography Open Database"}, "values": {"electron_mass_mₑ": 2.1, "electron_masses_by_direction_mₑ": {"at 7° from b": 1.2, "at 11° from c": 2.2, "at 11° from the normal to the bc plane": 6.1}, "electron_density_of_states_mass_mₑ": 2.5, "effective_density_of_conduction_states_at_300_K_per_cm3": 1e+20, "conduction_bottom_at": "zone-boundary point k = (0, 0.5, 0)", "distance_to_the_next_conduction_band_eV": 0.29, "hole_mass_mₑ": 1.7, "hole_masses_by_direction_mₑ": {"at 16° from [01−1]": 0.86, "at 11° from [011]": 2.2, "at 4° from the normal to the bc plane": 10}, "hole_density_of_states_mass_mₑ": 2.3, "effective_density_of_valence_states_at_300_K_per_cm3": 9e+19, "valence_top_at": "zone-boundary point k = (0.5, 0, 0)", "distance_to_the_next_valence_band_eV": 1.36}, "ground_state": {"method": "r²SCAN+rVV10", "program": "dft", "energy_above_hull_meV_per_atom": 164, "magnetic_order": "none"}, "notes_on_the_results": {"notes": ["The remaining notes are on the crystal's structure and ground state.", "Its volume ends 7% smaller than in the measured structure from which it began. The calculation leaves out thermal and zero-point expansion."]}, "run_times": {"this_property": ["r²SCAN+rVV10 single point with band energies, 5 runs (26 atoms, 45 k-points): from 9 s (bands at 320 k-points) to 25 s (bands at 298 k-points) on 16 vCPUs, summing to 68 s.", "BoltzTraP2, band interpolation and Boltzmann transport (26 atoms, 3 bands, 645 irreducible k-points): 13 s on 4 vCPUs (AMD EPYC).", "Together these used 19 vCPU-minutes."]}}